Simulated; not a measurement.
{"what": "The passage of one V atom through monolayer 1T-TiS₂ with one S vacancy in the upper face.", "series": ["Metals through monolayer 1T-TiS₂ with one S vacancy in the upper face (the metal changes)", "V through openings in monolayer 1T-TiS₂ (the opening changes)", "V through sheets with one chalcogen vacancy in the upper face (the sheet changes)"], "method": "Plane-wave PAW DFT in our DFT code, with a smooth cutoff about 390 eV, Gaussian smearing of 0.05 eV, a dipole correction and a search for lower electronic states at each minimum and top. Structures, and every value that names no other method, are from r²SCAN+rVV10 on a shifted 2×2 k-mesh, at its own lattice constant. The values of HSE06+rVV10, rev-vdW-DF2, RPBE are single points at those structures, and not their own minima or saddles. HSE06's rVV10 has our DFT code's own fitted damping. RPBE has no dispersion. Each value under energies includes the change that r²SCAN+rVV10 gave on a shifted 4×4 k-mesh. The periodic cell is neutral, with one guest, and the sheet free-standing, with no substrate, metal film or field. Energies are static, with no zero-point or thermal terms, and with collinear spin and no spin–orbit coupling.", "search": "The learned potential PET-MAD-S 1.6 proposed the structures: it dropped the atom on up to ten spots of each face (or of one, where they're alike) and put it at 16 random places in the sheet, all within 2.6 Å of the defect's middle, and relaxed 12 ways through, of which 3 had their minima relaxed in DFT. The minima and tops given here were then relaxed in r²SCAN+rVV10, with every atom free and the cell fixed, the tops by a climbing elastic band. The atom was also dropped into the widest channel, and straight over the potential's best landing, in r²SCAN+rVV10 itself. The path is the lowest over all those hops, which may be joined through copies by symmetry. Hops that looked far lower than the highest weren't climbed. No path was tried on which the atom stays behind in place of one of the sheet's, so a lower route may exist. The landings and the path were chosen on the coarser k-mesh. In choosing the deepest minimum, one more within 0.15 eV of the lowest was also compared on the finer one.", "lab_check": "The barriers are unchecked, as we found no measured one for a metal's passage through a known opening. Against related measurements, mostly on supported sheets or bulk crystals, r²SCAN+rVV10 missed two of our marks. Taking a top under the free atom's energy plus 0.3 eV as passable, it gave 4 of 5 reported outcomes (3 of them inferred with DFT's help), but not the only one that was blocked, Au at bilayer silica. For K on graphene it gave a binding 46% (0.46 eV) stronger, and a height just over 7% lower, than those on graphite, against marks of 25% and 7%. It met our marks on 6 bond lengths in graphene's holes (1.2% off on average; 4 are EXAFS fits of N-doped carbon powders) and on adatoms' sites and magnetism (5 of 6 right, but not Co's site).", "known_errors": "The search can miss a lower path or minimum. A second one, with other random starts and twice the effort, moved 5 of 58 random cases' barriers by over 0.1 eV: one down by 0.4 eV (53%), and four up by 8 to 14%. Another learned potential led DFT to a barrier over 0.1 eV lower in 2 of 27 (by 4 to 5%), and to such a deeper minimum in 1 of 28 (by 7% of its binding). Cells about twice as large moved 10 barriers by 0.05 eV on average (1.5% of their mean, but 45% of the smallest), and their binding energies by up to 7%, though the cases that depend most on the k-mesh weren't among them. In 4 cases VASP, on the same structures, differed by up to 0.02 eV in the barrier (at most 8%) and up to 0.13 eV in the binding energy (29% of that one).", "definitions": "A minimum counts if the guest has pulled none of the sheet's atoms from its place and lies within 3.4 Å of the defect's axis, or else only where no other was found. A landing is the lowest such one that an atom dropped from that side relaxed into, which can lie within the sheet, or at which the proposed paths stopped at over 1.9 Å from the middle on that side, if the way from there has the same top. A barrier is the path's top over that landing, so it leaves out the energy to get away again afterwards. The binding energy is the free atom's and the empty sheet's, less that of the deepest minimum that counts, which needn't lie on the path. A height is over the sheet's middle plane, as that lies about the atom. The solid metal is bcc V.", "empty_sheet": {"cell": "Ti16S31", "unstrained_lattice_constant_A": 3.411, "faces_are_alike": false, "widest_straight_channel_radius_to_the_nuclei_A": 1.9, "cell_moment_muB": {"r²SCAN+rVV10": 1.98, "HSE06+rVV10": 2.0, "rev-vdW-DF2": 1.12, "RPBE": 1.4}, "work_function_of_the_upper_face_eV": 5.68, "about": "This is the lowest form that was found from starts near the plain cut. One whose atoms have hopped to other sites could be lower.", "largest_move_as_the_opening_relaxed_A": 0.4}, "free_atom_moment_muB": {"r²SCAN+rVV10": 5.0, "HSE06+rVV10": 5.0, "rev-vdW-DF2": 5.0, "RPBE": 5.0}, "outcome": "A trap lies on the path, out of which the atom has to climb about 1.4 eV in r²SCAN+rVV10, more than the barrier from above. In r²SCAN+rVV10 the cell's moment is 1 μB at the upper landing and 3 at the top, so the barrier assumes that the spin changes freely on the way.", "energies": {"barrier_from_above_eV": {"r²SCAN+rVV10": 1.04, "HSE06+rVV10": 1.33, "rev-vdW-DF2": 0.42, "RPBE": 0.64}, "barrier_from_below_eV": {"r²SCAN+rVV10": 1.59, "HSE06+rVV10": 1.85, "rev-vdW-DF2": 0.91, "RPBE": 1.18}, "binding_energy_eV": {"r²SCAN+rVV10": 4.34, "HSE06+rVV10": 4.1, "rev-vdW-DF2": 4.39, "RPBE": 3.89}, "top_over_the_free_atom_eV": {"r²SCAN+rVV10": -2.76, "HSE06+rVV10": -2.25, "rev-vdW-DF2": -3.47, "RPBE": -2.71}, "deepest_minimum_over_the_solid_metal_eV": {"r²SCAN+rVV10": 0.57}, "top_over_the_solid_metal_eV": {"r²SCAN+rVV10": 2.16}, "deepest_minimum_over_an_adatom_on_the_perfect_sheet_eV": {"r²SCAN+rVV10": 0.36, "HSE06+rVV10": -0.03, "rev-vdW-DF2": 0.6, "RPBE": 0.53}, "top_over_an_adatom_on_the_perfect_sheet_eV": {"r²SCAN+rVV10": 1.94, "HSE06+rVV10": 1.82, "rev-vdW-DF2": 1.51, "RPBE": 1.7}}, "agreement": {"barrier_from_above": "The 4 functionals span 0.91 eV (88% of r²SCAN+rVV10's value), and agree on the sign.", "binding_energy": "The 4 functionals span 0.50 eV (12% of r²SCAN+rVV10's value), and agree on the sign.", "top_over_the_free_atom": "The 4 functionals span 1.22 eV (44% of r²SCAN+rVV10's value), and agree on the sign."}, "landing_from_above": {"height_A": 2.05, "nearest_neighbours_A": {"S": [2.35, 2.36], "Ti": [2.95, 2.96]}, "guest_hirshfeld_moment_muB": 3.05, "guest_bader_charge_e": 0.91, "largest_move_of_a_sheet_atom_A": 0.14, "cell_moment_muB": {"r²SCAN+rVV10": 1.0, "HSE06+rVV10": 1.0, "rev-vdW-DF2": 1.42, "RPBE": 1.15}, "work_function_of_the_upper_face_eV": 5.22}, "landing_from_below": {"height_A": -2.53, "nearest_neighbours_A": {"S": [2.3, 2.3, 2.3]}, "guest_hirshfeld_moment_muB": 2.61, "guest_bader_charge_e": 1.26, "largest_move_of_a_sheet_atom_A": 0.17, "cell_moment_muB": {"r²SCAN+rVV10": 1.01, "HSE06+rVV10": 1.0, "rev-vdW-DF2": 1.77, "RPBE": 1.58}, "work_function_of_the_upper_face_eV": 5.61}, "top_of_the_path": {"height_A": -0.32, "nearest_neighbours_A": {"S": [2.14, 2.46, 2.47, 2.47], "Ti": [2.53, 2.58, 2.92]}, "guest_hirshfeld_moment_muB": 1.04, "guest_bader_charge_e": 1.12, "sheet_bonds_opened": ["S–Ti from 2.41 to 3.63 Å", "S–Ti from 2.41 to 3.55 Å"], "largest_move_of_a_sheet_atom_A": 0.99, "cell_moment_muB": {"r²SCAN+rVV10": 2.99, "HSE06+rVV10": 3.0, "rev-vdW-DF2": 2.43, "RPBE": 2.71}, "work_function_of_the_upper_face_eV": 5.61, "energy_of_bending_the_sheet_alone_eV": 3.51}, "lower_minimum_with_an_atom_of_the_sheet_out_of_its_place": {"under_the_deepest_that_counts_eV": 0.17, "height_A": 2.51, "from_the_axis_A": 1.98, "nearest_neighbours_A": {"S": [2.26, 2.27, 2.27], "Ti": [3.15, 3.23, 3.25]}, "sheet_bonds_opened": ["S–Ti from 2.42 to 5.73 Å", "S–Ti from 2.44 to 4.38 Å"], "sheet_bonds_made": ["S–Ti from 5.64 to 2.58 Å", "S–Ti from 4.38 to 2.55 Å"]}, "path": {"about": "From above to below, in r²SCAN+rVV10, without the finer mesh. Energies count from the landing from above, and the images' include the smearing's entropy.", "steps": [{"minimum_eV": 0.0, "height_A": 2.05, "nearest_neighbours_A": {"S": [2.35, 2.36], "Ti": [2.95, 2.96]}}, {"hop": "climbed", "top_eV": 0.14, "images_height_A": [2.05, 1.93, 1.68, 1.35, 1.31], "images_eV": [0.0, 0.03, 0.14, -0.14, -0.16], "images_cell_moment_muB": [1.0, 1.0, 0.8, 1.9, 1.3]}, {"minimum_eV": -0.16, "height_A": 1.31, "nearest_neighbours_A": {"S": [2.26, 2.26, 2.42], "Ti": [2.86, 2.87, 2.92]}}, {"hop": "climbed", "top_eV": -0.05, "images_height_A": [1.31, 1.33, 1.37, 1.38, 1.35], "images_eV": [-0.16, -0.05, -0.14, -0.3, -0.31], "images_cell_moment_muB": [1.2, 1.1, 1.1, 1.0, 1.0]}, {"minimum_eV": -0.29, "height_A": 1.35, "nearest_neighbours_A": {"S": [2.25, 2.34, 2.48, 2.54], "Ti": [2.89, 2.99, 3.22]}}, {"hop": "climbed", "top_eV": 0.32, "images_height_A": [1.35, 1.71, 1.97, 2.11, 2.12, 2.0, 1.71, 1.37], "images_eV": [-0.31, 0.32, 0.12, 0.13, 0.14, 0.08, 0.31, -0.31], "images_cell_moment_muB": [1.0, 1.0, 1.0, 1.0, 1.0, 1.0, 3.0, 1.0], "its_dips_relaxed": [{"minimum_eV": 0.0, "height_A": 2.04, "nearest_neighbours_A": {"S": [2.36, 2.36], "Ti": [2.95, 2.95]}}, {"minimum_eV": 0.0, "height_A": 2.05, "nearest_neighbours_A": {"S": [2.35, 2.36], "Ti": [2.95, 2.96]}}]}, {"minimum_eV": -0.31, "height_A": 1.37, "nearest_neighbours_A": {"S": [2.25, 2.36, 2.51, 2.51], "Ti": [2.9, 2.94, 3.17]}}, {"hop": "climbed", "top_eV": -0.05, "images_height_A": [1.37, 1.33, 1.3, 1.38, 1.35], "images_eV": [-0.31, -0.05, -0.09, -0.15, -0.31], "images_cell_moment_muB": [1.0, 1.1, 1.0, 1.0, 1.0]}, {"minimum_eV": -0.29, "height_A": 1.35, "nearest_neighbours_A": {"S": [2.25, 2.35, 2.49, 2.53], "Ti": [2.89, 2.98, 3.21]}}, {"hop": "climbed", "top_eV": 0.91, "images_height_A": [1.35, 1.34, 1.31, 1.1, 0.8, 0.4, -0.02, -0.17], "images_eV": [-0.29, -0.01, -0.03, 0.6, 0.72, 0.75, 0.92, 0.91], "images_cell_moment_muB": [5.0, 5.1, 4.0, 5.0, 5.0, 3.0, 3.0, 3.0]}, {"minimum_eV": 0.91, "height_A": -0.17, "nearest_neighbours_A": {"S": [2.11, 2.48, 2.5, 2.52, 2.53], "Ti": [2.6, 2.61, 2.83]}}, {"hop": "climbed", "top_eV": 1.05, "images_height_A": [-0.17, -0.32, -0.72, -1.04, -1.16], "images_eV": [0.91, 1.05, 0.96, 0.72, 0.53], "images_cell_moment_muB": [3.0, 3.0, 1.0, 1.0, 1.0]}, {"minimum_eV": 0.53, "height_A": -1.16, "nearest_neighbours_A": {"S": [2.15, 2.32, 2.35, 2.4], "Ti": [2.71, 2.83, 3.26, 3.3]}}, {"hop": "climbed", "top_eV": 1.04, "images_height_A": [-1.16, -1.15, -0.99, -1.15, -1.72, -2.27, -2.53], "images_eV": [0.53, 0.65, 0.8, 1.04, 0.46, -0.23, -0.56], "images_cell_moment_muB": [1.0, 1.0, 1.0, 1.0, 1.0, 0.9, 1.0]}, {"minimum_eV": -0.54, "height_A": -2.53, "nearest_neighbours_A": {"S": [2.3, 2.3, 2.3]}}], "crosses_this_far_from_the_axis_A": 1.2, "higher_paths_tops_eV": [1.08, 1.08]}, "structures": {"about": "Cartesian positions in Å, from r²SCAN+rVV10, of the guest and of 24 of the sheet's atoms about its way.", "cell": [[13.645, 0.0, 0.0], [-6.822, 11.817, 0.0], [0.0, 0.0, 17.0]], "empty": ["Ti -1.99 1.11 -0.25", "S -1.68 -0.97 -1.39", "Ti -3.43 4.00 0.07", "S -1.72 2.87 1.35", "S -3.55 2.06 -1.51", "Ti -0.02 -2.27 -0.25", "S 1.62 -2.92 1.35", "S 0.01 -4.10 -1.51", "Ti 2.00 1.15 -0.21", "S 3.35 0.04 1.37", "S 1.65 -0.95 -1.35", "Ti 0.01 3.92 -0.02", "S 1.71 2.89 1.37", "S 0.00 1.90 -1.35", "S -1.72 4.93 -1.38", "Ti 3.41 -1.94 -0.01", "Ti 5.22 0.99 0.05", "Ti 3.46 4.02 0.05", "S 3.56 2.05 -1.51", "S 1.72 4.94 -1.39", "Ti -5.21 0.97 0.05", "S -3.34 0.03 1.36", "Ti -3.42 -1.97 0.00", "S -1.64 -2.91 1.36"], "landing_from_above": ["V -1.12 -0.65 1.91", "Ti -1.90 1.12 -0.32", "S -1.70 -0.98 -1.47", "Ti -3.45 3.99 0.08", "S -1.65 2.80 1.36", "S -3.57 2.06 -1.50", "Ti 0.02 -2.21 -0.32", "S 1.59 -2.83 1.37", "S 0.00 -4.13 -1.50", "Ti 1.97 1.13 -0.24", "S 3.32 0.04 1.36", "S 1.70 -0.96 -1.44", "Ti 0.00 3.93 -0.01", "S 1.70 2.86 1.36", "S 0.02 1.95 -1.44", "S -1.72 4.93 -1.36", "Ti 3.40 -1.96 0.00", "Ti 5.22 0.98 0.08", "Ti 3.46 4.03 0.08", "S 3.56 2.06 -1.48", "S 1.73 4.94 -1.37", "Ti -5.18 1.02 0.04", "S -3.32 0.01 1.38", "Ti -3.48 -2.01 -0.12", "S -1.66 -2.88 1.38"], "landing_from_below": ["V 0.00 0.00 -2.59", "Ti -2.04 1.17 -0.18", "S -1.70 -0.98 -1.38", "Ti -3.46 4.04 0.06", "S -1.70 2.89 1.36", "S -3.56 2.06 -1.52", "Ti 0.00 -2.34 -0.18", "S 1.65 -2.92 1.36", "S 0.00 -4.11 -1.52", "Ti 2.04 1.17 -0.18", "S 3.35 0.02 1.36", "S 1.70 -0.98 -1.38", "Ti 0.00 4.07 0.05", "S 1.70 2.89 1.36", "S 0.00 1.95 -1.37", "S -1.71 4.94 -1.39", "Ti 3.52 -2.03 0.04", "Ti 5.23 0.99 0.05", "Ti 3.46 4.04 0.06", "S 3.56 2.06 -1.52", "S 1.71 4.94 -1.39", "Ti -5.23 0.99 0.05", "S -3.35 0.02 1.36", "Ti -3.52 -2.03 0.04", "S -1.65 -2.92 1.36"], "top_of_the_path": ["V -0.06 1.07 -0.52", "Ti -2.57 0.94 -0.22", "S -1.50 -0.84 -1.16", "Ti -3.54 4.01 -0.18", "S -1.42 2.55 0.91", "S -3.81 2.07 -1.68", "Ti 0.01 -2.33 0.09", "S 1.71 -2.98 1.57", "S 0.01 -4.00 -1.37", "Ti 2.43 1.07 0.15", "S 3.62 -0.06 1.70", "S 1.55 -0.75 -0.97", "Ti 0.05 3.99 -0.52", "S 1.61 2.94 1.14", "S 0.11 2.35 -2.22", "S -1.83 5.01 -1.61", "Ti 3.50 -2.04 0.24", "Ti 5.31 1.01 0.15", "Ti 3.49 4.03 -0.06", "S 3.66 2.01 -1.46", "S 1.89 5.04 -1.60", "Ti -5.38 1.01 0.08", "S -3.60 -0.03 1.54", "Ti -3.54 -2.08 0.19", "S -1.71 -2.94 1.53"]}, "run_times": ["relaxation with r²SCAN+rVV10 in our DFT code (3 atoms): 6 s on 8 vCPUs (AMD EPYC).", "starting structures, relaxed by the learned potential PET-MAD-S 1.6 (47 atoms): 35 s on 4 vCPUs (AMD EPYC).", "r²SCAN+rVV10 relaxations in our DFT code, with searches for lower electronic states, 38 runs (47 to 48 atoms): 149 to 5,051 s each on 16 vCPUs (AMD EPYC, AMD EPYC 9755, Intel Xeon).", "a search for resting places and paths, by the learned potential PET-MAD-S 1.6 (48 atoms): 913 s on 8 vCPUs (Intel Xeon).", "r²SCAN+rVV10 climbing elastic band in our DFT code, with a search for lower electronic states at its top, 13 runs (48 atoms): 989 to 4,419 s each on 16 vCPUs (AMD EPYC, AMD EPYC 9755, Intel Xeon).", "single points in our DFT code, with searches for lower electronic states, by r²SCAN+rVV10, rev-vdW-DF2, RPBE, 6 runs (1 to 48 atoms): 229 to 853 s each on 16 vCPUs (AMD EPYC, AMD EPYC 9755, Intel Xeon).", "HSE06+rVV10 single point in our DFT code, started from r²SCAN+rVV10's, with searches for lower electronic states, 3 runs (48 atoms): 28 to 57 s each on one H100.", "single points in our DFT code, with searches for lower electronic states, by r²SCAN+rVV10 (47 atoms): 210 s on 16 vCPUs (AMD EPYC).", "HSE06+rVV10 single point in our DFT code, started from r²SCAN+rVV10's, with searches for lower electronic states, 2 runs (1 to 47 atoms): 19 to 40 s each on one H200.", "r²SCAN+rVV10 relaxation of the solid metal in our DFT code (1 atoms): 21 s on 8 vCPUs (AMD EPYC)."]}